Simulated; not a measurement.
{"material": "amorphous In₀.₈Hf₀.₂O₁.₆ on 4H-SiC", "family": "amorphous insulators on GaN and silicon carbide", "design": {"channel": "4H-SiC", "host": "In", "guest": "Hf", "share": 0.2, "nitrogen": 0}, "what": "one cell of amorphous In₀.₈Hf₀.₂O₁.₆", "formula": "Hf9In36O72", "method": "Quenched from the melt with the learned potential PET-MAD, which also gave the vibrations, and relaxed with its cell in r²SCAN (our DFT code). The gap with vibrations is from one snapshot, so its difference from the gap at rest is noisy. A gap is at Γ. It passes over one filled level for every 20 anions, and up to as many empty ones that are spread over fewer than ten atoms. The optical permittivity is from r²SCAN in VASP.", "check_against_measurements": {"summary": "Barriers for holes were compared with 18 photoemission values from three groups, mostly of simple oxides on GaN. A change of insulator within one group's values was 0.63 eV off, against 1.03 eV for predicting no change, but among the metal oxides alone it was hardly better than predicting no change. Barriers for electrons failed the same check (1.6 eV off, no better than no change), and oxynitrides, the interface's own dipole and the other properties are unchecked.", "properties": {"barrier for holes": {"bar": "missed, with an error in a change of 0.63 eV, where 0.5 was allowed and predicting no change gives 1.03", "least_change_taken_as_resolved": "0.65 eV"}}, "failed": {"barrier for electrons": "an error in a change of 1.63 eV, against a bar of 0.50 and 1.60 for predicting no change"}}, "known_limit": "Against 12 measured cases on GaN and SiC, ten of this method's conduction edges were within about 0.8 eV, as often high as low. MgO's was about 3 eV too low, and that of an oxide of Al and Ti 1.5 eV too high. So a change in the barrier for electrons between insulators was no better than predicting none.", "caveats": ["By our own rule, a cell is partly crystallised if its cations' strongest Bragg peak is over half a perfect crystal's. Glassy ones have 0.15 to 0.4 of it, and some lie between.", "The hybrid's gaps of these glasses can miss those of real films by about 2 eV either way. Silica's is 9.9 eV against a measured 8.9 (Afanas'ev and Stesmans, 2000), and MgO's barriers on GaN are 2.3 eV for holes and 0.1 for electrons, against a measured 1.2 and 2.8 (Supardan and colleagues, 2019)."], "quench_ps": 13.8, "partly_crystallised": false, "density_g_cm3": 7.062, "optical_permittivity_zz": 4.291, "gap_ev": {"r2scan": 1.761, "hse06": 2.713, "dielectric_dependent_pbe0": 3.285, "dielectric_dependent_pbe0_with_vibrations": 3.184}, "cations": {"Hf": {"anions_around": 5.889, "median_bond_angstrom": 2.081}, "In": {"anions_around": 5.278, "median_bond_angstrom": 2.143}}, "largest_force_left_ev_angstrom": 0.024, "structure_from_learned_potential": {"lattice_angstrom": [[11.801, 0.0, 0.0], [0.0, 11.801, 0.0], [0.0, 0.0, 11.801]], "sites_fractional": [["O", 0.7602, 0.3791, 0.6209], ["O", 0.824, 0.0585, 0.6411], ["O", 0.0726, 0.0043, 0.5692], ["O", 0.5353, 0.5175, 0.9304], ["In", 0.1856, 0.7704, 0.3485], ["O", 0.7274, 0.8849, 0.017], ["O", 0.2176, 0.564, 0.6558], ["In", 0.1031, 0.1795, 0.6537], ["In", 0.1792, 0.4487, 0.7882], ["In", 0.322, 0.8418, 0.0512], ["O", 0.9928, 0.9856, 0.8093], ["Hf", 0.7163, 0.7617, 0.5609], ["In", 0.2976, 0.1814, 0.9143], ["O", 0.5045, 0.3594, 0.2526], ["In", 0.2371, 0.3476, 0.4957], ["O", 0.7911, 0.8161, 0.7367], ["In", 0.4656, 0.315, 0.682], ["In", 0.8996, 0.6062, 0.0908], ["In", 0.0631, 0.1363, 0.1225], ["In", 0.1, 0.4638, 0.2832], ["O", 0.7365, 0.5516, 0.8298], ["O", 0.9721, 0.133, 0.2811], ["O", 0.1442, 0.826, 0.9882], ["O", 0.2556, 0.7322, 0.516], ["In", 0.4153, 0.887, 0.7629], ["In", 0.771, 0.7476, 0.9045], ["O", 0.2323, 0.6184, 0.2538], ["O", 0.227, 0.9458, 0.4162], ["O", 0.2703, 0.3851, 0.3227], ["O", 0.1282, 0.4836, 0.4592], ["O", 0.7251, 0.17, 0.2009], ["Hf", 0.0761, 0.6164, 0.5622], ["O", 0.5507, 0.9937, 0.8095], ["In", 0.892, 0.7818, 0.3533], ["In", 0.3377, 0.0005, 0.2856], ["O", 0.7589, 0.3246, 0.8707], ["In", 0.021, 0.3808, 0.0136], ["In", 0.9435, 0.9073, 0.6549], ["O", 0.9459, 0.5219, 0.609], ["O", 0.7553, 0.0775, 0.8784], ["O", 0.0406, 0.7494, 0.6765], ["O", 0.9492, 0.7308, 0.1941], ["O", 0.4357, 0.55, 0.4518], ["O", 0.6252, 0.1553, 0.4776], ["O", 0.0413, 0.6951, 0.4187], ["In", 0.2892, 0.2586, 0.2071], ["In", 0.9102, 0.1417, 0.8465], ["O", 0.4529, 0.2636, 0.851], ["O", 0.4795, 0.9379, 0.3597], ["O", 0.8544, 0.4384, 0.06], ["O", 0.847, 0.2556, 0.4573], ["O", 0.5785, 0.1043, 0.0315], ["In", 0.5439, 0.6698, 0.0565], ["In", 0.8533, 0.2622, 0.2866], ["In", 0.7065, 0.9735, 0.7402], ["O", 0.7524, 0.8825, 0.2713], ["In", 0.8665, 0.4264, 0.7484], ["O", 0.4094, 0.2929, 0.5202], ["O", 0.3782, 0.9488, 0.9302], ["O", 0.3842, 0.9787, 0.6132], ["O", 0.9838, 0.2145, 0.9845], ["Hf", 0.7086, 0.4521, 0.9706], ["In", 0.5236, 0.012, 0.5114], ["O", 0.1387, 0.1993, 0.4792], ["Hf", 0.3656, 0.618, 0.5927], ["O", 0.4533, 0.4939, 0.7006], ["O", 0.5333, 0.6341, 0.2377], ["O", 0.1879, 0.5931, 0.8941], ["O", 0.2635, 0.3629, 0.9188], ["O", 0.9353, 0.7009, 0.9409], ["O", 0.1971, 0.1097, 0.2616], ["O", 0.1974, 0.0761, 0.0183], ["O", 0.6125, 0.2127, 0.6947], ["O", 0.9249, 0.4239, 0.3112], ["In", 0.5454, 0.2984, 0.4103], ["In", 0.6243, 0.1947, 0.8749], ["In", 0.5638, 0.9383, 0.977], ["In", 0.155, 0.9748, 0.8757], ["O", 0.212, 0.1119, 0.7778], ["O", 0.1204, 0.3096, 0.1538], ["Hf", 0.7598, 0.2084, 0.5896], ["In", 0.39, 0.5193, 0.2788], ["O", 0.6525, 0.6231, 0.6303], ["Hf", 0.0858, 0.0583, 0.3903], ["O", 0.7898, 0.6356, 0.4297], ["Hf", 0.5707, 0.6067, 0.773], ["O", 0.9441, 0.2432, 0.7047], ["O", 0.4454, 0.7195, 0.7014], ["O", 0.6755, 0.4192, 0.4022], ["Hf", 0.4245, 0.3928, 0.9812], ["In", 0.5851, 0.8237, 0.279], ["O", 0.6273, 0.9036, 0.5967], ["In", 0.6153, 0.581, 0.3962], ["O", 0.2308, 0.855, 0.7616], ["O", 0.7189, 0.6216, 0.05], ["In", 0.0486, 0.862, 0.1361], ["O", 0.8601, 0.8416, 0.5146], ["O", 0.3705, 0.6801, 0.0219], ["O", 0.2194, 0.3227, 0.6708], ["O", 0.4349, 0.149, 0.2639], ["In", 0.8414, 0.456, 0.4741], ["O", 0.597, 0.7504, 0.4378], ["O", 0.3913, 0.2396, 0.0649], ["O", 0.5906, 0.3376, 0.0348], ["In", 0.2253, 0.9018, 0.5889], ["O", 0.0665, 0.5278, 0.1122], ["In", 0.7885, 0.998, 0.1408], ["Hf", 0.5562, 0.2151, 0.1559], ["O", 0.3505, 0.4668, 0.1115], ["O", 0.0332, 0.9044, 0.3142], ["O", 0.2403, 0.868, 0.2021], ["In", 0.2274, 0.5882, 0.066], ["O", 0.9542, 0.9971, 0.0821], ["O", 0.0116, 0.4402, 0.8471], ["O", 0.5863, 0.7436, 0.8862], ["O", 0.5031, 0.8461, 0.12], ["In", 0.0856, 0.7225, 0.8444]]}, "structure_after_r2scan": {"lattice_angstrom": [[11.538, 0.106, 0.03], [0.106, 11.599, -0.042], [0.03, -0.042, 12.11]], "sites_fractional": [["O", 0.7588, 0.381, 0.6192], ["O", 0.8219, 0.0573, 0.6374], ["O", 0.0708, 0.0043, 0.5738], ["O", 0.5295, 0.5186, 0.9248], ["In", 0.1866, 0.7724, 0.3535], ["O", 0.7323, 0.8788, 0.0196], ["O", 0.2241, 0.5544, 0.6466], ["In", 0.1095, 0.1753, 0.6587], ["In", 0.1909, 0.4457, 0.7845], ["In", 0.3193, 0.8701, 0.0561], ["O", 0.9819, 0.9828, 0.8093], ["Hf", 0.71, 0.7559, 0.5581], ["In", 0.3068, 0.1626, 0.9257], ["O", 0.5061, 0.3625, 0.2514], ["In", 0.2376, 0.3454, 0.4915], ["O", 0.79, 0.8107, 0.7331], ["In", 0.4442, 0.3041, 0.6802], ["In", 0.9026, 0.6075, 0.0846], ["In", 0.0567, 0.1391, 0.1264], ["In", 0.0996, 0.4699, 0.279], ["O", 0.7375, 0.5516, 0.8296], ["O", 0.9681, 0.1371, 0.2822], ["O", 0.1444, 0.8203, 0.9958], ["O", 0.2581, 0.7288, 0.5177], ["In", 0.4118, 0.8905, 0.7671], ["In", 0.7735, 0.7458, 0.8976], ["O", 0.2296, 0.6212, 0.2557], ["O", 0.2245, 0.9448, 0.4224], ["O", 0.2702, 0.3852, 0.3207], ["O", 0.1224, 0.4786, 0.4565], ["O", 0.7233, 0.1704, 0.2044], ["Hf", 0.0795, 0.6155, 0.5604], ["O", 0.5486, 0.9969, 0.8103], ["In", 0.8899, 0.781, 0.355], ["In", 0.3369, 0.001, 0.2947], ["O", 0.7602, 0.3183, 0.8655], ["In", 0.0441, 0.3815, 0.0018], ["In", 0.9415, 0.9043, 0.6544], ["O", 0.9462, 0.525, 0.6109], ["O", 0.7542, 0.0718, 0.8715], ["O", 0.0473, 0.7482, 0.6757], ["O", 0.9474, 0.7279, 0.1964], ["O", 0.4424, 0.5401, 0.4464], ["O", 0.6305, 0.1546, 0.473], ["O", 0.0414, 0.6945, 0.421], ["In", 0.2875, 0.2554, 0.2078], ["In", 0.9058, 0.1512, 0.8472], ["O", 0.4482, 0.2629, 0.8517], ["O", 0.479, 0.9415, 0.3728], ["O", 0.8637, 0.4364, 0.0467], ["O", 0.8615, 0.2527, 0.4627], ["O", 0.5853, 0.1084, 0.0275], ["In", 0.543, 0.6766, 0.0568], ["In", 0.844, 0.2685, 0.2956], ["In", 0.7039, 0.9718, 0.7342], ["O", 0.7497, 0.8821, 0.273], ["In", 0.8686, 0.4276, 0.7449], ["O", 0.4095, 0.2798, 0.5131], ["O", 0.3788, 0.969, 0.9306], ["O", 0.3764, 0.9868, 0.622], ["O", 0.9957, 0.2126, 0.9785], ["Hf", 0.7118, 0.4491, 0.9676], ["In", 0.5178, 0.0217, 0.5202], ["O", 0.1367, 0.1985, 0.4876], ["Hf", 0.3754, 0.613, 0.5882], ["O", 0.4523, 0.4889, 0.6984], ["O", 0.5343, 0.6381, 0.2343], ["O", 0.2041, 0.592, 0.8887], ["O", 0.2502, 0.356, 0.9263], ["O", 0.9408, 0.6975, 0.9358], ["O", 0.1935, 0.1117, 0.2715], ["O", 0.1973, 0.0617, 0.0328], ["O", 0.6039, 0.2068, 0.6878], ["O", 0.9247, 0.429, 0.3106], ["In", 0.5447, 0.2977, 0.4052], ["In", 0.6199, 0.1913, 0.8655], ["In", 0.5699, 0.9396, 0.9742], ["In", 0.1381, 0.9757, 0.8858], ["O", 0.2012, 0.1152, 0.7957], ["O", 0.1198, 0.3101, 0.1534], ["Hf", 0.7587, 0.2089, 0.586], ["In", 0.3893, 0.5195, 0.2747], ["O", 0.648, 0.6207, 0.6336], ["Hf", 0.079, 0.0625, 0.3942], ["O", 0.7902, 0.6312, 0.4302], ["Hf", 0.5664, 0.606, 0.7746], ["O", 0.946, 0.2443, 0.7047], ["O", 0.4398, 0.7199, 0.7023], ["O", 0.6876, 0.4073, 0.3907], ["Hf", 0.4183, 0.3946, 0.9788], ["In", 0.5799, 0.8258, 0.2831], ["O", 0.6176, 0.9001, 0.598], ["In", 0.6214, 0.5741, 0.3818], ["O", 0.2267, 0.8583, 0.7698], ["O", 0.7174, 0.619, 0.0457], ["In", 0.0505, 0.8612, 0.1444], ["O", 0.8562, 0.8382, 0.5158], ["O", 0.3699, 0.7031, 0.023], ["O", 0.2433, 0.3152, 0.6697], ["O", 0.4376, 0.1465, 0.2574], ["In", 0.8495, 0.4539, 0.4769], ["O", 0.5911, 0.7436, 0.436], ["O", 0.39, 0.2414, 0.0659], ["O", 0.5889, 0.3442, 0.0363], ["In", 0.2228, 0.8971, 0.5934], ["O", 0.0738, 0.5314, 0.1056], ["In", 0.784, 0.9952, 0.1437], ["Hf", 0.5579, 0.2179, 0.1522], ["O", 0.3535, 0.4792, 0.1065], ["O", 0.0291, 0.9055, 0.3184], ["O", 0.2407, 0.8691, 0.2083], ["In", 0.2287, 0.6076, 0.0626], ["O", 0.9525, 0.9964, 0.0867], ["O", 0.019, 0.4413, 0.8391], ["O", 0.5829, 0.7495, 0.8854], ["O", 0.5041, 0.8614, 0.1243], ["In", 0.0942, 0.7217, 0.8411]]}, "run_times": ["r²SCAN and HSE06 on the channel's crystal in our DFT code (8 atoms): 8 s on 16 vCPUs (Intel Xeon).", "melt, quench and vibrations of the glass with PET-MAD, 6 runs (117 atoms): 931 to 2,139 s each on 4 vCPUs (AMD EPYC, Intel Xeon).", "r²SCAN relaxation of the glass in our DFT code, 6 runs (117 atoms): 132 to 347 s each on 16 vCPUs (AMD EPYC, Intel Xeon).", "levels of the glass in our DFT code, once with HSE06 and twice with dielectric-dependent PBE0, 6 runs (117 atoms): 385 to 1,039 s each on 16 vCPUs (AMD EPYC, Intel Xeon).", "melt and quench of the insulator on the channel with PET-MAD, 10 runs (284 atoms): 746 to 1,629 s each on 16 vCPUs (AMD EPYC, Intel Xeon).", "r²SCAN relaxation of the stack in our DFT code, 10 runs (380 atoms): 308 to 1,079 s each on 16 vCPUs (AMD EPYC, Intel Xeon)."]}